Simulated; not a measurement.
{"formula": "V2C", "space_group": "Pbcn", "property": "relaxed structure and ground state", "method": {"name": "r²SCAN+D4", "program": "dft", "in_general": "The crystal is relaxed with density functional theory in a plane-wave PAW code, using r²SCAN+D4, with spin. That is r²SCAN, a meta-GGA functional, with the D4 correction for dispersion forces. DFT starts from a learned potential's guess (PET-MAD or PET-OMat) where that lies near the starting structure, and from the starting structure too where the guess goes far. A few collinear magnetic orders are tried wherever a moment survives, and the relaxation keeps the starting symmetry unless such an order lowers it. All this is at 0 K, for perfectly ordered crystals, without zero-point energy, spin–orbit coupling or a Hubbard U. D4 adds an attraction between pairs of atoms, whose strength goes by their elements, their numbers of neighbours and their estimated charges, and a term for triples. For many elements the pairs' strength can change abruptly with the number of neighbours, which put steps of up to 40 meV per atom in the energies of their measured crystals as we scaled the cells. Such steps turned up with Be, Na, Mg, K, Ca, Cr, Mn, Fe, Co, Ni, Rb, Sr, Tc, Ru, Pd, In, Sn, Cs, Ba, Eu, Re, Os, Tl and Pb, though seldom with some of them. Smaller ones, of up to about 7 meV per atom, also turned up with some of the other elements, most often Mo and W."}, "values": {"volume_Å3_per_atom": 10.72, "density_g_per_cm3": 5.88, "formation_energy_eV_per_atom": -0.582, "band_gap_eV": 0.0, "magnetic_order": "none"}, "structure": {"cell": {"a": 4.501, "b": 5.725, "c": 4.992}, "sites": [["V", "8d", 0.2426, 0.117, 0.0757], ["C", "4c", 0, 0.3746, 0.25]], "relaxed_in": "r²SCAN+D4", "starting_structure": "a measured one from the Crystallography Open Database", "before_relaxation": {"space_group": "Pbcn", "cell": {"a": 4.567, "b": 5.744, "c": 5.026}, "sites": [["V", "8d", 0.247, 0.132, 0.079], ["C", "4c", 0, 0.38, 0.25]]}}, "measured": ["Measured at an unlisted temperature: a = 4.567 Å, b = 5.744 Å and c = 5.026 Å (Dopovidi Akademii Nauk Ukrains'koi RSR, Seriya A: Fiziko-Matematichni Ta Tekhnichni Nauki 41, 387, 1979; COD 1533881). The relaxed volume is 2.4% smaller. In the measured cell, the relaxed fractional coordinates put every atom within 0.09 Å of its measured place."], "notes_on_the_results": {"notes": ["Relaxed V₂C: space group Pbcn, 12 atoms in the primitive cell, 10.72 Å³ per atom, 5.88 g/cm³", "Neighbours: V has 3 C (1 at 2.00, 1 at 2.01 and 1 at 2.03 Å) and 12 V at 2.67 to 2.93 Å. C has 6 V (2 at 2.00, 2 at 2.01 and 2 at 2.03 Å) [CV₆ octahedron, angles 87 to 93°].", "Formation energy: −0.582 eV per atom, from bcc V (space group Im-3m) and graphite (space group P6_3/mmc).", "Magnetism: no moments. No lower state came from starting with parallel or opposed spins.", "Band gap (r²SCAN+D4): none, so it is a metal. The density of states at the Fermi level, averaged over about 0.1 eV, is 0.46 per eV per atom."]}, "run_times": {"this_calculation": ["r²SCAN+D4 single point, 8 runs (12 atoms): from 7 s (252 k-points, light settings) to 46 s (252 k-points, spin-polarised, light settings) on 4 vCPUs (AMD EPYC), summing to 2.8 min.", "r²SCAN+D4 single point, 2 runs (12 atoms, 252 k-points, spin-polarised, light settings): 6 to 11 s each on 16 vCPUs.", "r²SCAN+D4 relaxation (12 atoms, 300 k-points, 7 steps): 16 s on 16 vCPUs (Intel Xeon).", "r²SCAN+D4 single point with band energies (12 atoms, 360 k-points, bands at 300 k-points): 8 s on 16 vCPUs (AMD EPYC).", "Together these used 22 vCPU-minutes."]}}